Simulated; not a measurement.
{"formula": "RbCu3F6", "space_group": "C2", "property": "magnetic ground state among collinear orders", "method": {"name": "r²SCAN", "program": "dft", "known_error": "On oxides and halides that come out as metals without a U in our tests, it told rightly whether a magnet has a net moment or is an antiferromagnet in 25 of 44, and gave moments to 32 of 38 that have no magnetic order. Its competing phases and elements may have used any of our builds. Put on one zero, their energies agreed within 0.13 meV per atom in nine of ten, but about one magnetic run in fifty ended in another state."}, "notes": ["The moments are spins alone, and a site's is that within a sphere whose radius is about 0.4 of its atom's shortest bond.", "A label such as Cu2 counts that element's sites, in the structure's order.", "Without a U, r²SCAN can turn an insulating oxide or halide with moments into a metal.", "r²SCAN can give a metal moments that are too large, or that the real one lacks, and can choose the wrong order."], "caution": "Some of these results are doubtful; see the notes after them.", "values": {"magnetic_order": "ferromagnetic", "kind_of_order_is_decided_in_this_method": true, "net_moment_μB_per_formula_unit": 2.0, "magnetisation_T": 0.16, "site_moments_μB": {"Cu2": 0.55, "Cu1": 0.51, "F4": 0.07, "F3": 0.07, "F1": 0.07, "F2": 0.05}, "spin_polarisation_at_fermi_level_percent": -100, "whole_band_gap_of_the_insulating_spin_eV": 2.78, "list_of_orders": [{"order": "parallel spins", "energy_meV_per_magnetic_atom": 0}, {"order": "spins opposed in all of the Cu1–Cu2 pairs at 2.84 Å, none at 3.60 Å, none of the Cu2–Cu2 pairs at 3.69 Å and none at 3.86 Å", "energy_meV_per_magnetic_atom": 6.7}, {"order": "spins opposed in half of the Cu1–Cu2 pairs at 2.84 Å, none at 3.60 Å, none of the Cu2–Cu2 pairs at 3.69 Å and all at 3.86 Å", "energy_meV_per_magnetic_atom": 7.8}, {"order": "spins opposed in half of the Cu1–Cu2 pairs at 2.84 Å, half at 3.60 Å, all of the Cu2–Cu2 pairs at 3.69 Å and all at 3.86 Å", "energy_meV_per_magnetic_atom": 39}]}, "structure": {"cell": {"a": 9.362, "b": 6.389, "c": 5.927, "beta": 126.34}, "sites": [["Rb", "2a", 0, 0, 0], ["Cu", "2b", 0, 0.3339, 0.5], ["Cu", "4c", 0.2444, 0.5085, 0.2427], ["F", "2a", 0, 0.5793, 0], ["F", "2b", 0, 0.9473, 0.5], ["F", "4c", 0.1849, 0.3285, 0.4439], ["F", "4c", 0.1951, 0.2638, 0.8963]], "relaxed_in": "r²SCAN", "starting_structure": "a calculated one from the Alexandria database"}, "ground_state": {"method": "r²SCAN", "program": "dft", "energy_above_hull_meV_per_atom": 87}, "notes_on_the_results": {"notes": ["By their coarse meshes of k-points, the list's energies can be several meV off.", "The polarisation is averaged over about 0.1 eV, and is negative since it favours the minority spin.", "The crystal's relaxation began in space group P1 with 10 atoms in the primitive cell, and ended within 0.03 Å of the higher symmetry of space group C2.", "The pairs that F bridges at over 140° are Cu–F–Cu at 3.69 to 4.34 Å (152 to 157°).", "This is the lowest state found from 11 collinear starts. The list's distances and energies, per Cu, are from rougher runs with fewer k-points, on the structure relaxed from parallel spins. With the two compared states relaxed and with the full k-points, the best other state lies 6.7 meV per Cu higher. The list leaves out further states, from +11.2 up.", "It is a half-metal, with its gap in the majority spin."]}}